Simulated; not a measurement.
{"formula": "LiLa2WO6", "space_group": "P2_1/c", "property": "magnetic ordering temperature, exchange couplings and magnons", "method": {"name": "r²SCAN+U (U = 3 eV on W) fit to collinear orders' energies, with a classical Monte Carlo", "program": "The DFT code and UppASD 6.0.2", "known_error": "On oxides and fluorides with a U it was mostly too low, and came within a quarter of the measured ordering temperature for 7 of 9 in our first test but only 1 of 11 in a second, where it gave 0.1 to 2 times the measured one, and it was far too high for a ferromagnetic iodide."}, "notes": ["These values belong to the calculated collinear order, which may well not be the real one, and another order would have others.", "The couplings are from the energies of collinear orders, with the relaxed crystal held. 17 runs were made, in cells of up to 40 atoms. The k-meshes have 16 to 36 points.", "The magnons are from linear spin-wave theory without anisotropy.", "The Curie–Weiss temperature is much rougher than an ordering temperature, and can have the wrong sign where couplings compete.", "A coupling's neighbours are the number of such pairs that an atom of its first site has, on average.", "With the same couplings, quantum spins S would have mean-field and Curie–Weiss temperatures (S + 1)/S times as large as these classical ones.", "With a U the couplings and magnons may still be too strong. Classical spins order too low, which can hide that in the temperature.", "The values leave out spin–orbit coupling.", "The remaining notes are on the crystal's structure and ground state.", "The gap in r²SCAN+U may be too narrow, but a U on Mo or W can also open a gap in a crystal that is really a metal.", "The magnetic orders were compared without spin–orbit coupling, which is strong on W, and can change which is lowest.", "r²SCAN+U can choose the wrong magnetic order, or give one to a crystal that really has none.", "A U can give moments to a compound with one d electron that really has none, as it does the metal SrVO₃, and VO₂, whose ions really pair."], "caution": "Some of these results are doubtful; see the notes after them.", "structure": {"cell": {"a": 5.643, "b": 5.664, "c": 9.716, "beta": 125.35}, "sites": [["Li", "2a", 0, 0, 0], ["La", "4e", 0.2403, 0.0546, 0.7485], ["W", "2d", 0.5, 0, 0.5], ["O", "4e", 0.1705, 0.1884, 0.4583], ["O", "4e", 0.255, 0.718, 0.4472], ["O", "4e", 0.3488, 0.0158, 0.2586]], "relaxed_in": "r²SCAN+U (U = 3 eV on W)", "starting_structure": "a calculated one from the Alexandria database"}, "values": {"neel_temperature_K": 6.4, "mean_field_temperature_K": 8.1, "curie_weiss_temperature_K": -0.5, "model_keeps_the_order": true, "magnon_bandwidth_meV": 6.2, "fastest_magnon_speed_km_per_s": 1.6, "slowest_magnon_speed_km_per_s": 1.3, "mean_spins_with_what_they_induce_μB": {"W": 1.0}, "chief_couplings": [{"pair": "W–W", "distance_Å": 5.63, "neighbours": 2, "spins": "parallel", "J_meV": 0.23}, {"pair": "W–W", "distance_Å": 5.63, "neighbours": 4, "spins": "opposed", "J_meV": -0.14}, {"pair": "W–W", "distance_Å": 5.63, "neighbours": 4, "spins": "opposed", "J_meV": -0.13}, {"pair": "W–W", "distance_Å": 5.66, "neighbours": 2, "spins": "parallel", "J_meV": 0.26}]}, "ground_state": {"method": "r²SCAN+U", "program": "dft", "energy_above_hull_meV_per_atom": 26, "magnetic_order": "antiferromagnetic"}, "notes_on_the_results": {"notes": ["They are fitted to E = −Σ J e·e over pairs of unit vectors, so a positive J favours parallel spins. There are 6 couplings, out to 8.0 Å, which take in those of longer bonds. Of the couplings, 2 are too small to tell from none, and taken as none. The fit has no separate term for one bond within that reach, at 8.00 Å, so its coupling is either missing or taken in by others. The fit misses the energies by 0.02 meV per spin, where those energies span 1.5 meV per spin. So large a misfit could hide weak couplings that matter, so the results are rough.", "All of one atom's couplings add up to: W +2.09 meV. In such a sum each counts as positive where it favours this order. In the model, parallel spins lie 1.1 meV per spin above this order, with the structure held.", "In the model this order is stable against every small turn, so no spiral, canting or other order lies lower.", "The remaining notes are on the crystal's structure and ground state.", "The lowest calculated mixture of competing phases rests on the fitted energy of W, with which that metal's compounds are usually off by 0.1 eV for each of its atoms, and seldom by over 0.3. Alloys and other metal-rich compounds of W are left out in r²SCAN+U, and one of them might lower the mixture."]}, "run_times": {"this_property": ["r²SCAN+U single point, 16 runs (spin-polarised): from 8 s to 33 s (both of those: 40 atoms, 16 k-points) on 16 vCPUs, summing to 5.2 min.", "r²SCAN+U single point (20 atoms, 36 k-points, spin-polarised): 34 s on 4 vCPUs (Intel Xeon).", "UppASD, classical Heisenberg Monte Carlo temperature scan with the model's ground state and spin waves (2 spins and 12 couplings per cell, supercells of some thousands of spins): 17 s on 16 vCPUs (Intel Xeon).", "Together these used 91 vCPU-minutes."]}}